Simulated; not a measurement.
{"formula": "K2Ta2O3F6", "space_group": "Pnma", "property": "refractive index and optical absorption", "method": {"name": "r²SCAN by independent particles, moved to HSE06's gap, without excitons, local fields, phonons or spin–orbit coupling", "program": "dft", "known_error": "In our tests on 54 crystals with direct gaps over 1.2 eV, it missed the refractive index measured below the gap by 3% on average, while Abbe numbers were about a quarter too high, and absorption near the edge was often only half the measured."}, "notes": ["The onsets share the error of HSE06's gap. In our tests on 35 oxides of early transition metals to which it gave over 4 eV, HSE06's gap was always wider than the measured one, mostly an edge of absorption, by 1.0 eV on average.", "Coordinates of k are in the reciprocal axes of the conventional cell.", "The remaining notes are on the crystal's structure and ground state.", "In a wide-gap oxide of Ti, V, Nb, Ta, Mo or W, the gap in r²SCAN is typically 0 to 15% below the measured edge of absorption, by our tests.", "With spin–orbit coupling a gap in r²SCAN is usually too narrow, so it needn't be nearer the real one than the gap without."], "caution": "Some of these results are doubtful; see the notes after them.", "values": {"refractive_index_at_long_wavelengths": 1.64, "electronic_permittivity": 2.69, "refractive_index_at_589_nm": 1.66, "refractive_index_at_589_nm_by_polarisation": {"along a": 1.65, "along b": 1.69, "along c": 1.65}, "birefringence_at_long_wavelengths": 0.03, "birefringence_at_589_nm": 0.036, "abbe_number": 39, "onset_of_direct_absorption_at_1_per_μm_eV": 5.62, "onset_above_band_gap_eV": 0.0, "onset_of_direct_absorption_at_10_per_μm_eV": 5.62, "direct_absorption_at_589_nm_per_μm": 0, "efficiency_of_an_ideal_solar_cell_0.5_μm_thick_by_direct_absorption_percent": 0.0}, "structure": {"cell": {"a": 10.192, "b": 5.598, "c": 14.405}, "sites": [["K", "4c", 0.0615, 0.25, 0.0985], ["K", "4c", 0.2551, 0.25, 0.7906], ["Ta", "4c", 0.2198, 0.25, 0.5081], ["Ta", "4c", 0.4348, 0.25, 0.1507], ["O", "4c", 0.1063, 0.25, 0.4025], ["O", "8d", 0.1337, -0.0011, 0.573], ["F", "4c", 0.2655, 0.25, 0.2187], ["F", "4c", 0.3573, 0.25, 0.6051], ["F", "8d", 0.0132, 0.5124, 0.7436], ["F", "8d", 0.1634, 0.5142, 0.9471]], "relaxed_in": "r²SCAN", "starting_structure": "a measured one from the Crystallography Open Database"}, "ground_state": {"method": "r²SCAN", "program": "dft", "energy_above_hull_meV_per_atom": 0, "magnetic_order": "none"}, "notes_on_the_results": {"notes": ["Every transition is moved up by 1.08 eV, which makes the least direct gap 5.62 eV, as in HSE06. That is also its band gap.", "The transition across r²SCAN's least direct gap, at the zone-boundary point k = (0.5, 0, 0), is allowed: its Kane energy 2|p|²/m is 1.87 eV, as a mean over polarisations (0.00 along a, 5.6 along b and 0.00 along c). Several states lie at each end, and the Kane energy is summed over those at one end. Another strong transition lies only 0.07 eV higher, and isn't counted.", "The polarisations' onsets lie close together: their spread, from where one reaches 1 per μm to where all do, is 0.06 eV.", "Up to 13 eV, the mean ε₂, smoothed by 0.1 eV, has 7 peaks, of which the lowest in energy and the most prominent are 1.4 at 5.7 eV, 4.3 at 7.0 eV, 2.0 at 9.0 eV and 3.7 at 12.7 eV.", "Spin–orbit coupling, which is left out, narrows the least direct gap by 0.11 eV, and may move the onsets by as much.", "The remaining notes are on the crystal's structure and ground state.", "The ground state's band edges weren't searched for again with spin–orbit coupling, so its gap with that may be too wide."]}, "run_times": {"this_property": ["HSE06 single point with band energies (52 atoms, 8 k-points, bands at 4 k-points): 50 s on 32 vCPUs (AMD EPYC).", "r²SCAN single point with independent-particle optics (52 atoms, 30 k-points, 416 bands, k·p interpolation between the k-points): 2.0 min on 16 vCPUs (AMD EPYC).", "r²SCAN single point with independent-particle optics (52 atoms, 30 k-points, 1 k-point for the optics, 143 empty bands): 41 s on 16 vCPUs (AMD EPYC).", "Together these used 70 vCPU-minutes."]}}